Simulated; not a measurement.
{"series": "Ti(CH3)2Cp2* → Ti(cyclo[CCHCHCHCH])(CH3)2(Cp)* + H* (Cp is cyclopentadienyl, C5H5) on C54-TiSi₂(111)", "what_changes": "the layer that covers the face", "about": "These values are gathered from the members' own records, and the series may have further members that aren't given here. A pair of members is compared in the methods that have both. The methods disagree on it if two put it in opposite orders, each by more than any stated margin, and it's otherwise too close to tell if one is within that margin. Signs are counted likewise. A percentage is null where the mean size is within the margin. Agreement between methods doesn't show that they're right.", "quantities": [{"quantity": "the top above the free molecule, in eV", "methods_and_checks": ["Plane-wave PAW DFT. rev-vdW-DF2 made the structures and vibrations, from starts that learned potentials proposed, and r²SCAN+rVV10, optB88-vdW and RPBE are single points on those structures. optB88-vdW is close kin to rev-vdW-DF2, so their agreement shows little. RPBE has no dispersion, so it binds large fragments too weakly, to the slab and to each other. A star marks what is adsorbed. Energies are electronic, with no zero-point energy unless they say so. PET-MAD ran with D3 dispersion. A covered cell keeps its whole layer, and no barrier to getting through that is counted. Against 15 barriers of small molecules on Ru, Rh, Ir and NiAl, derived from measurements (three are those of functionals that match molecular beams, one of them RPBE), the mean absolute error was 0.41 eV (46% of the mean size) in rev-vdW-DF2, 0.50 (55%) in r²SCAN+rVV10, 0.35 (39%) in optB88-vdW and 0.16 (18%) in RPBE. On average rev-vdW-DF2 put the 7 from the gas 0.56 eV (77%) too low, the 5 splittings on the surface 0.29 eV (31%) too low and the 3 recombinations 0.28 eV (22%) too high. In rev-vdW-DF2, 29 differences between them of over 0.2 eV (0.87 on average) were 58% off, and 86% had the right sign. So rev-vdW-DF2 missed our pass mark (0.2 eV and 25%, with differences under 50% off and 85% right in sign). RPBE met it. Trends between faces are barely tested. No measured case had a halogen, a precursor or a large ligand, or was on Mo or a silicide. That check is of clean faces. Among spectators only two values were checked, water's binding among O on Ru and CO's barrier to burning among O on Rh (with 0.44 of a layer, against the measured 0.5), and the mean absolute error was 0.18 eV (20% of the mean size) in rev-vdW-DF2, 0.33 (37%) in r²SCAN+rVV10, 0.18 (21%) in optB88-vdW and 0.27 (30%) in RPBE. These are too few for a pass."], "members": [{"member": "none", "rev-vdW-DF2": 0.3, "r²SCAN+rVV10": 0.39, "optB88-vdW": 0.33, "RPBE": 1.95}, {"member": "(Cp)*, 5 in the cell, or 2.8 a nm² (Cp is cyclopentadienyl, C5H5)", "note": "Its own record lists doubts.", "rev-vdW-DF2": 0.76, "r²SCAN+rVV10": 0.82, "optB88-vdW": 0.66, "RPBE": 3.53}, {"member": "N(CH3)2*, 7 in the cell, or 3.9 a nm²", "note": "On the lowest proposed path DFT found no saddle, and its start relaxed straight to the products. Its own record lists doubts. ", "rev-vdW-DF2": 1.85, "r²SCAN+rVV10": 1.86, "optB88-vdW": 1.57, "RPBE": 4.16}, {"member": "I*, 10 in the cell, or 5.5 a nm²", "note": "Its own record lists doubts. ", "rev-vdW-DF2": 0.82, "r²SCAN+rVV10": 0.77, "optB88-vdW": 0.87, "RPBE": 3.38}, {"member": "CH3*, 14 in the cell, or 7.7 a nm²", "note": "Its own record lists doubts.", "rev-vdW-DF2": 2.13, "r²SCAN+rVV10": 2.06, "optB88-vdW": 2.05, "RPBE": 4.2}, {"member": "Cl*, 16 in the cell, or 8.8 a nm²", "note": "Its own record lists doubts. ", "r²SCAN+rVV10": 2.22, "optB88-vdW": 1.9, "RPBE": 3.97}, {"member": "Si*, 16 in the cell, or 8.8 a nm²", "note": "Its own record lists doubts.", "r²SCAN+rVV10": 0.15, "optB88-vdW": 0.08, "RPBE": 1.49}, {"member": "H*, 24 in the cell, or 13.2 a nm²", "note": "Its own record lists doubts. ", "r²SCAN+rVV10": 1.1, "optB88-vdW": 0.91, "RPBE": 2.5}, {"member": "Ti*, 32 in the cell, or 17.6 a nm²", "note": "Its own record lists doubts.", "rev-vdW-DF2": -2.78, "r²SCAN+rVV10": -3.01, "optB88-vdW": -2.73, "RPBE": -0.63}]}]}